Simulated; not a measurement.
{"formula": "NbCo4Zn", "space_group": "F-43m", "property": "magnetic ordering temperature, exchange couplings and magnons", "method": {"name": "r²SCAN linear response, with a classical Monte Carlo", "program": "The DFT code and UppASD 6.0.2"}, "notes": ["The spins are turned slightly, with all the electrons free to relax, and the energy is mapped on E = −Σ J e·e over pairs of unit vectors, so a positive J favours parallel spins.", "The response is on a k-mesh of 1,331 points, with 72 empty bands and a smearing of 0.1 eV.", "The model leaves out anisotropy, which can hold a collinear order against a small gain.", "The Curie–Weiss temperature is much rougher than an ordering temperature, and can have the wrong sign where couplings compete.", "A coupling's neighbours are the number of such pairs that an atom of its first site has, on average.", "The remaining notes are on the crystal's structure and ground state.", "r²SCAN puts the magnetic metals Cr, Fe and Co too low in energy beside many of their compounds, so one that has been made can seem unstable, most of all where that element is among its competing phases.", "r²SCAN can give a metal moments that are too large, or that the real one lacks, and can choose the wrong order."], "caution": "Some of these results are doubtful; see the notes after them.", "values": {"curie_temperature_K": null, "mean_field_temperature_K": null, "curie_weiss_temperature_K": 1220, "model_keeps_the_order": false, "magnon_bandwidth_meV": null, "mean_spins_with_what_they_induce_μB": {"Co": 1.33}, "chief_couplings": [{"pair": "Co–Co", "distance_Å": 2.36, "neighbours": 6, "J_meV": 61.6}, {"pair": "Co–Co", "distance_Å": 4.08, "neighbours": 12, "J_meV": 4.2}, {"pair": "Co–Co", "distance_Å": 4.72, "neighbours": 6, "J_meV": -5.3}, {"pair": "Co–Co", "distance_Å": 4.72, "neighbours": 6, "J_meV": 0.6}, {"pair": "Co–Co", "distance_Å": 5.27, "neighbours": 6, "J_meV": -8.3}, {"pair": "Co–Co", "distance_Å": 5.27, "neighbours": 6, "J_meV": 0.6}, {"pair": "Co–Co", "distance_Å": 7.08, "neighbours": 9, "J_meV": -1.8}, {"pair": "Co–Co", "distance_Å": 7.08, "neighbours": 6, "J_meV": -0.7}, {"pair": "Co–Co", "distance_Å": 7.08, "neighbours": 3, "J_meV": -0.2}]}, "structure": {"cell": {"a": 6.67}, "sites": [["Nb", "4a", 0, 0, 0], ["Co", "16e", 0.6252, 0.6252, 0.6252], ["Zn", "4c", 0.25, 0.25, 0.25]], "relaxed_in": "r²SCAN", "starting_structure": "a calculated one from the Alexandria database"}, "ground_state": {"method": "r²SCAN", "program": "dft", "energy_above_hull_meV_per_atom": 94, "magnetic_order": "ferrimagnetic"}, "notes_on_the_results": {"notes": ["In this calculation it is a metal. The moment on Nb (0.53 μB) counts as induced, and not as a spin.", "All of one atom's couplings add up to: Co +314 meV. The model fades them out between 7 and 14 Å, and each sum is of the faded ones, though the chief couplings are given whole.", "Cooled in UppASD, the model ends in a spiral with a period of about 23 Å, 1.5 meV per spin below this order. That gain is 0.9% of the cooled state's energy. In that state the Co–Co pairs at 2.36 Å that are parallel in this order have a mean cosine of +0.93, and the Co–Co pairs at 5.27 Å that are parallel in this order have a mean cosine of +0.68.", "In a classical Monte Carlo (UppASD) the cooled state orders at 256 K, against 1230 K in mean field. Since that state isn't the collinear order that was calculated, neither of its temperatures is given as a value. Couplings from small turns may not hold so far from the calculated order, so they suggest only that turning some spins would lower it."]}, "run_times": {"this_property": ["r²SCAN single point (6 atoms, 6×6×6 k-mesh, spin-polarised, light settings): 6 s on 4 vCPUs (AMD EPYC).", "r²SCAN single point with exchange couplings (6 atoms, 11×11×11 k-mesh, spin-polarised): 6.2 min on 16 vCPUs (AMD EPYC).", "UppASD, classical Heisenberg Monte Carlo temperature scan with the model's ground state (4 spins and 1,228 couplings per cell, supercells of some thousands of spins): 1.8 min on 16 vCPUs (Intel Xeon).", "Together these used 2.1 vCPU-hours."]}}